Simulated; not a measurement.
{"formula": "NaAmSe2", "space_group": "R-3m", "property": "relaxed structure and formation energy", "method": {"name": "r²SCAN+rVV10", "program": "dft", "known_error": "On compounds of Pa to Cm in our tests, with or without rVV10, it missed over 50 measured formation enthalpies by 0.07 to 0.08 eV per atom and 147 volumes by 2.2% on average."}, "notes": ["DFT took every step of the relaxation. No distortion of lower symmetry was looked for, except any that an order of spins or orbitals brings, so the crystal may be unstable against one.", "The values with spin–orbit coupling rest on a further run, with no atom moved and the spins started along c. All the others leave it out. With Pa to Cm we haven't tested the coupling's effect on the formation energy against measurement, and it can differ much between functionals and between programs.", "The hull is built from a list of measured and predicted phases of these elements, in the same method. Most of those were relaxed by a learned potential and then loosely by DFT, which in a few left the potential's cell as it was.", "In our tests the cohesive energies of Th to Cm missed by up to 1 eV per atom.", "The density takes Am's mass number as 243.", "The states at the Fermi level are averaged over about 0.1 eV.", "Nearly all the compounds of Am from which the hull is built are copies of like elements' compounds, so a missing competing phase is likelier than usual.", "A partly filled 5f shell has several states in r²SCAN, and a calculation can end in one that is up to 0.1 eV per atom above the lowest, with another gap and another ranking of the magnetic orders. In our tests against measurement, r²SCAN bound trivalent americium too weakly, by about 0.8 eV for each Am atom, and tetravalent by 0.4. So it can make americium divalent where it really isn't.", "The moments on americium are the spins alone, without the orbital moment. In trivalent americium, the usual kind, the orbital moment cancels the spin, so americium may really have no moment.", "Americium has no stable isotope, so this crystal is radioactive.", "r²SCAN puts the filled 5f levels of americium too high and the empty ones too low, which can close a gap, and then makes its magnetic order unreliable.", "r²SCAN+rVV10 can give a metal moments that are too large, or that the real one lacks, and can choose the wrong order."], "values": {"formation_energy_eV_per_atom": -1.708, "energy_above_hull_meV_per_atom": 0, "cohesive_energy_eV_per_atom": 4.0, "band_gap_eV": 0.0, "states_at_fermi_level_per_eV_per_atom": 0.62, "unenhanced_sommerfeld_coefficient_mJ_per_K2_per_mol_of_atoms": 1.47, "density_g_per_cm3": 6.72, "volume_Å3_per_atom": 26.19, "magnetic_order": "ferromagnetic", "kind_of_order_is_decided_in_this_method": true, "net_moment_μB_per_formula_unit": 6.0, "formation_energy_with_spin_orbit_eV_per_atom": -1.741, "band_gap_with_spin_orbit_eV": 0.0, "states_at_fermi_level_with_spin_orbit_per_eV_per_atom": 0.63, "dimensions_of_bonding": 3, "is_polar": false, "nearest_neighbours_Å": {"Am–Se": 2.91, "Na–Se": 3.03}, "neighbours": {"Na": "6 Se at 3.03 Å [NaSe₆ octahedron]", "Am": "6 Se at 2.91 Å [AmSe₆ octahedron, angles 87 to 93°]", "Se": "3 Am at 2.91 Å and 3 Na at 3.03 Å"}, "lowest_mixture_of_other_formulas": [{"formula": "Na3Am5Se8", "space_group": "R-3m", "share_of_atoms": 0.8, "formation_energy_eV_per_atom": -1.846, "structure_is_by_analogy": true}, {"formula": "Na2Se2", "space_group": "P6_3/mmc", "share_of_atoms": 0.2, "formation_energy_eV_per_atom": -0.987, "structure_is_from": "the Materials Project"}], "energy_above_that_mixture_meV_per_atom": -34}, "structure": {"cell": {"a": 4.238, "c": 20.202}, "sites": [["Na", "3a", 0, 0, 0], ["Am", "3b", 0, 0, 0.5], ["Se", "6c", 0, 0, 0.245]], "relaxed_in": "r²SCAN+rVV10", "before_relaxation": {"source": "a guess, made by putting other elements into another crystal's structure, with its cell estimated from like compounds, by learned potentials and a fit to DFT's volumes", "space_group": "R-3m", "cell": {"a": 4.207, "c": 20.794}, "sites": [["Na", "3a", 0, 0, 0], ["Am", "3b", 0, 0, 0.5], ["Se", "6c", 0, 0, 0.2447]]}}, "notes_on_the_results": {"notes": ["Through its 6 Se, Na shares edges with 6 Na and 6 Am, and corners with 6 Am. Through its 6 Se, Am shares edges with 6 Na and 6 Am, and corners with 6 Na.", "The formation energy is relative to bcc Na, double hcp Am (antiferromagnetic in r²SCAN+rVV10, unlike the real metal) and trigonal Se.", "Another structure of this formula, one built by analogy with a form of LiSmSe₂, in space group I4_1/amd, lies 17 meV per atom above the crystal.", "The relaxed crystal is itself among the listed phases, one built by analogy with a form of NaSmSe₂."]}, "run_times": {"relaxation_and_ground_state": ["r²SCAN+rVV10 single point, 8 runs (spin-polarised): from 15 s (4 atoms, 108 k-points) to 55 s (8 atoms, 256 k-points, light settings) on 4 vCPUs, summing to 5.5 min.", "r²SCAN+rVV10 single point, 8 runs (spin-polarised): from 9 s (8 atoms, 250 k-points, light settings) to 1.8 min (16 atoms, 400 k-points, light settings) on 16 vCPUs, summing to 4.2 min.", "r²SCAN+rVV10 relaxation, 2 runs (4 atoms, spin-polarised): 27 s (392 k-points, 5 steps) and 38 s (2,048 k-points, 3 steps) on 16 vCPUs (AMD EPYC).", "r²SCAN+rVV10 single point with band energies, 3 runs (4 atoms, 2,048 k-points, spin-polarised): from 21 s (bands at 213 k-points) to 29 s (bands at 19 k-points) on 16 vCPUs, summing to 72 s.", "r²SCAN+rVV10 single point with density of states (4 atoms, 1,372 k-points, spin-polarised): 21 s on 16 vCPUs (AMD EPYC).", "r²SCAN+rVV10+SOC single point with density of states (4 atoms, 1,372 k-points): 71 s on 16 vCPUs (AMD EPYC).", "Together these used 2.5 vCPU-hours."]}}